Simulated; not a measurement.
{"material": "Si₀.₈₄₃₇₅Ge₀.₁₅₆₂₅/Si₀.₃₁₂₅Ge₀.₆₈₇₅ on Si₀.₂₅Ge₀.₇₅(110)", "family": "junctions of silicon, germanium and tin", "design": {"substrate": "Si0.25Ge0.75", "face": "110", "first": "Si0.84375Ge0.15625", "second": "Si0.3125Ge0.6875"}, "junction": "Si₀.₈₄₃₇₅Ge₀.₁₅₆₂₅/Si₀.₃₁₂₅Ge₀.₆₈₇₅ on Si₀.₂₅Ge₀.₇₅(110)", "substrate": "Si0.25Ge0.75", "face": "110", "method": "VASP. Each layer is strained to the substrate's lattice and relaxed in r²SCAN+rVV10. Its band edges are HSE06's, plus the shift that spin–orbit coupling gives the valence edge in r²SCAN. A superlattice of the two, relaxed in r²SCAN, lines them up. An alloy's conduction edge is the centre of its lowest unfolded valley. Its valence edge comes from the centre of its cell's three top levels, split again by the standard three-band formula, with its parents' calculated splitting under this strain and the cell's own strength of spin–orbit coupling.", "check_against_measurements": {"summary": "Against 19 measured junctions on (001), the barrier for holes missed by 0.10 eV on average, which passed narrowly. Most were measured by only one laboratory each, 17 have pure silicon as one side, and only three differ in tin, by up to 10%. The four barriers for electrons all join silicon to alloys with at most 35% germanium, so those in germanium-rich or tin alloys are unchecked, as are junctions of germanium with its tin alloys, the (110) face and the gaps.", "properties": {"barrier for holes": {"bar": "met", "least_change_taken_as_resolved": "0.2 eV"}, "barrier for electrons": {"bar": "missed, with only four measured junctions against the six needed, though those were 0.05 eV off on average", "least_change_taken_as_resolved": "0.2 eV"}}}, "limits": "The atoms are at rest and the interfaces abrupt. Each layer is taken as coherent and uniform, whether or not it could be grown so. This method's gaps are mostly too small, by up to about 0.3 eV in cubic III–V compounds, 0.5 in cubic II–VI ones and 0.9 in ZnO, so it can close a narrow gap that is really open. Against the centre of the top levels in cells of 256 atoms, in r²SCAN without spin–orbit coupling, an alloy's valence edge was mostly within 0.04 eV, but up to 0.12 too low in alloys of very unlike anions, whose highest, partly localised level lay up to 0.18 above it. The small cell also mixes the valleys, so the conduction edge can lie 0.3 eV above the cell's lowest level, and is then uncertain by about 0.1.", "definition": "A barrier is the step in energy that a carrier meets in passing from the first layer into the second, as the mean of the superlattice's two interfaces. For electrons it is the second layer's conduction edge less the first's, and for holes the first layer's valence edge less the second's.", "barriers_eV": {"HSE06": {"electrons": 0.351, "holes": -0.243}, "HSE06 with spin–orbit coupling": {"electrons": 0.351, "holes": -0.301}}, "alignment_as_calculated": "of type II, with electrons in the first layer and holes in the second, whose edges lie 0.61 eV apart", "first_layer": {"material": "Si0.84375Ge0.15625", "cell": "one special quasirandom structure of 32 atoms", "unstrained_a_by_Vegards_law_A": 5.466, "mean_strain_in_plane_percent": 2.38, "strain_along_growth_axis_percent": -1.11, "mean_tensile_stress_in_plane_GPa": 5.0, "mean_bond_lengths_A": {"Ge–Ge": 2.478, "Si–Ge": 2.418, "Si–Si": 2.385}, "band_gap_eV": {"HSE06": 0.912, "HSE06 with spin–orbit coupling": 0.907}, "HSE06_valleys_above_conduction_edge_eV": {"Δ": [0.0, 0.0, 0.06], "X": [0.11, 0.09, 0.04], "L": [0.53, 0.54, 0.88, 0.89], "Γ": [1.77]}, "splitting_of_top_two_valence_bands_from_its_parents_under_this_strain_eV": 0.272, "small_cells_own_highest_level_above_the_valence_edge_eV": 0.005, "structure_before_relaxing": {"cell_A": [[7.914, 0.0, 0.0], [0.0, 11.192, 0.0], [0.0, 0.0, 7.622]], "symbols": ["Si", "Si", "Si", "Si", "Ge", "Si", "Si", "Si", "Si", "Si", "Si", "Si", "Si", "Si", "Si", "Si", "Si", "Si", "Si", "Ge", "Si", "Ge", "Si", "Si", "Si", "Si", "Si", "Ge", "Si", "Si", "Si", "Ge"], "positions_A": [[0.0, 0.0, 0.953], [0.0, 1.399, 2.858], [1.978, 2.798, 2.858], [1.978, 4.197, 0.953], [0.0, 0.0, 4.764], [0.0, 1.399, 6.669], [1.978, 2.798, 6.669], [1.978, 4.197, 4.764], [0.0, 5.596, 0.953], [0.0, 6.995, 2.858], [1.978, 8.394, 2.858], [1.978, 9.793, 0.953], [0.0, 5.596, 4.764], [0.0, 6.995, 6.669], [1.978, 8.394, 6.669], [1.978, 9.793, 4.764], [3.957, 0.0, 0.953], [3.957, 1.399, 2.858], [5.935, 2.798, 2.858], [5.935, 4.197, 0.953], [3.957, 0.0, 4.764], [3.957, 1.399, 6.669], [5.935, 2.798, 6.669], [5.935, 4.197, 4.764], [3.957, 5.596, 0.953], [3.957, 6.995, 2.858], [5.935, 8.394, 2.858], [5.935, 9.793, 0.953], [3.957, 5.596, 4.764], [3.957, 6.995, 6.669], [5.935, 8.394, 6.669], [5.935, 9.793, 4.764]]}, "structure_after_relaxing": {"cell_A": [[7.914, 0.0, 0.0], [0.0, 11.192, 0.0], [0.0, 0.0, 7.645]], "symbols": ["Si", "Si", "Si", "Si", "Ge", "Si", "Si", "Si", "Si", "Si", "Si", "Si", "Si", "Si", "Si", "Si", "Si", "Si", "Si", "Ge", "Si", "Ge", "Si", "Si", "Si", "Si", "Si", "Ge", "Si", "Si", "Si", "Ge"], "positions_A": [[0.026, 0.013, 0.956], [0.01, 1.435, 2.847], [1.98, 2.803, 2.863], [1.978, 4.22, 0.96], [0.029, 0.003, 4.778], [0.011, 1.437, 6.71], [1.956, 2.825, 6.693], [1.974, 4.213, 4.774], [0.029, 5.607, 0.96], [0.01, 7.001, 2.871], [1.979, 8.379, 2.867], [1.976, 9.801, 0.96], [0.004, 5.584, 4.774], [0.011, 7.0, 6.685], [1.983, 8.385, 6.689], [2.0, 9.779, 4.774], [3.932, -0.011, 0.98], [3.945, 1.411, 2.87], [5.932, 2.77, 2.887], [5.936, 4.22, 0.96], [3.927, -0.018, 4.754], [3.945, 1.416, 6.686], [5.957, 2.792, 6.669], [5.94, 4.209, 4.774], [3.928, 5.6, 0.955], [3.948, 6.994, 2.866], [5.936, 8.333, 2.862], [5.939, 9.8, 0.959], [3.953, 5.579, 4.778], [3.947, 6.995, 6.69], [5.932, 8.338, 6.694], [5.912, 9.777, 4.774]]}}, "second_layer": {"material": "Si0.3125Ge0.6875", "cell": "one special quasirandom structure of 32 atoms", "unstrained_a_by_Vegards_law_A": 5.582, "mean_strain_in_plane_percent": 0.25, "strain_along_growth_axis_percent": -0.33, "mean_tensile_stress_in_plane_GPa": 0.7, "mean_bond_lengths_A": {"Ge–Ge": 2.443, "Si–Ge": 2.404, "Si–Si": 2.366}, "band_gap_eV": {"HSE06": 1.02, "HSE06 with spin–orbit coupling": 0.956}, "HSE06_valleys_above_conduction_edge_eV": {"Δ": [0.0, 0.01, 0.0], "X": [0.11, 0.12, 0.08], "L": [0.12, 0.13, 0.19, 0.19], "Γ": [0.82]}, "splitting_of_top_two_valence_bands_from_its_parents_under_this_strain_eV": 0.021, "small_cells_own_highest_level_above_the_valence_edge_eV": 0.014, "structure_before_relaxing": {"cell_A": [[7.914, 0.0, 0.0], [0.0, 11.192, 0.0], [0.0, 0.0, 7.882]], "symbols": ["Si", "Si", "Ge", "Ge", "Ge", "Ge", "Ge", "Si", "Si", "Ge", "Si", "Si", "Ge", "Ge", "Ge", "Ge", "Si", "Ge", "Ge", "Ge", "Ge", "Ge", "Ge", "Ge", "Ge", "Ge", "Si", "Ge", "Ge", "Ge", "Si", "Si"], "positions_A": [[0.0, 0.0, 0.985], [0.0, 1.399, 2.956], [1.978, 2.798, 2.956], [1.978, 4.197, 0.985], [0.0, 0.0, 4.926], [0.0, 1.399, 6.897], [1.978, 2.798, 6.897], [1.978, 4.197, 4.926], [0.0, 5.596, 0.985], [0.0, 6.995, 2.956], [1.978, 8.394, 2.956], [1.978, 9.793, 0.985], [0.0, 5.596, 4.926], [0.0, 6.995, 6.897], [1.978, 8.394, 6.897], [1.978, 9.793, 4.926], [3.957, 0.0, 0.985], [3.957, 1.399, 2.956], [5.935, 2.798, 2.956], [5.935, 4.197, 0.985], [3.957, 0.0, 4.926], [3.957, 1.399, 6.897], [5.935, 2.798, 6.897], [5.935, 4.197, 4.926], [3.957, 5.596, 0.985], [3.957, 6.995, 2.956], [5.935, 8.394, 2.956], [5.935, 9.793, 0.985], [3.957, 5.596, 4.926], [3.957, 6.995, 6.897], [5.935, 8.394, 6.897], [5.935, 9.793, 4.926]]}, "structure_after_relaxing": {"cell_A": [[7.914, 0.0, 0.0], [0.0, 11.192, 0.0], [0.0, 0.0, 7.868]], "symbols": ["Si", "Si", "Ge", "Ge", "Ge", "Ge", "Ge", "Si", "Si", "Ge", "Si", "Si", "Ge", "Ge", "Ge", "Ge", "Si", "Ge", "Ge", "Ge", "Ge", "Ge", "Ge", "Ge", "Ge", "Ge", "Si", "Ge", "Ge", "Ge", "Si", "Si"], "positions_A": [[0.025, -0.013, 1.013], [0.001, 1.368, 2.928], [1.948, 2.785, 2.969], [1.948, 4.229, 0.987], [-0.03, -0.02, 4.887], [0.006, 1.361, 6.908], [1.974, 2.807, 6.866], [1.974, 4.193, 4.913], [-0.007, 5.62, 0.988], [0.003, 7.032, 2.924], [1.975, 8.419, 2.915], [1.975, 9.822, 1.015], [0.027, 5.595, 4.913], [-0.025, 7.008, 6.91], [1.969, 8.425, 6.923], [1.969, 9.773, 4.888], [3.932, -0.034, 0.99], [3.956, 1.373, 2.924], [5.966, 2.76, 2.935], [5.967, 4.222, 0.992], [3.987, -0.043, 4.914], [3.951, 1.367, 6.913], [5.94, 2.782, 6.901], [5.94, 4.186, 4.909], [3.966, 5.613, 0.991], [3.954, 7.054, 2.95], [5.94, 8.413, 2.968], [5.939, 9.801, 0.988], [3.93, 5.59, 4.908], [3.98, 7.032, 6.883], [5.944, 8.418, 6.868], [5.945, 9.752, 4.913]]}}, "superlattice_before_relaxing": {"cell_A": [[7.914, 0.0, 0.0], [0.0, 11.192, 0.0], [0.0, 0.0, 31.026]], "symbols": ["Si", "Si", "Si", "Si", "Ge", "Si", "Si", "Si", "Si", "Si", "Si", "Si", "Si", "Si", "Si", "Si", "Si", "Si", "Si", "Ge", "Si", "Ge", "Si", "Si", "Si", "Si", "Si", "Ge", "Si", "Si", "Si", "Ge", "Si", "Si", "Si", "Si", "Ge", "Si", "Si", "Si", "Si", "Si", "Si", "Si", "Si", "Si", "Si", "Si", "Si", "Si", "Si", "Ge", "Si", "Ge", "Si", "Si", "Si", "Si", "Si", "Ge", "Si", "Si", "Si", "Ge", "Si", "Si", "Ge", "Ge", "Ge", "Ge", "Ge", "Si", "Si", "Ge", "Si", "Si", "Ge", "Ge", "Ge", "Ge", "Si", "Ge", "Ge", "Ge", "Ge", "Ge", "Ge", "Ge", "Ge", "Ge", "Si", "Ge", "Ge", "Ge", "Si", "Si", "Si", "Si", "Ge", "Ge", "Ge", "Ge", "Ge", "Si", "Si", "Ge", "Si", "Si", "Ge", "Ge", "Ge", "Ge", "Si", "Ge", "Ge", "Ge", "Ge", "Ge", "Ge", "Ge", "Ge", "Ge", "Si", "Ge", "Ge", "Ge", "Si", "Si"], "positions_A": [[0.026, 0.013, 0.956], [0.01, 1.435, 2.847], [1.98, 2.803, 2.863], [1.978, 4.22, 0.96], [0.029, 0.003, 4.778], [0.011, 1.437, 6.71], [1.956, 2.825, 6.693], [1.974, 4.213, 4.774], [0.029, 5.607, 0.96], [0.01, 7.001, 2.871], [1.979, 8.379, 2.867], [1.976, 9.801, 0.96], [0.004, 5.584, 4.774], [0.011, 7.0, 6.685], [1.983, 8.385, 6.689], [2.0, 9.779, 4.774], [3.932, 11.181, 0.98], [3.945, 1.411, 2.87], [5.932, 2.77, 2.887], [5.936, 4.22, 0.96], [3.927, 11.174, 4.754], [3.945, 1.416, 6.686], [5.957, 2.792, 6.669], [5.94, 4.209, 4.774], [3.928, 5.6, 0.955], [3.948, 6.994, 2.866], [5.936, 8.333, 2.862], [5.939, 9.8, 0.959], [3.953, 5.579, 4.778], [3.947, 6.995, 6.69], [5.932, 8.338, 6.694], [5.912, 9.777, 4.774], [0.026, 0.013, 8.601], [0.01, 1.435, 10.491], [1.98, 2.803, 10.508], [1.978, 4.22, 8.604], [0.029, 0.003, 12.422], [0.011, 1.437, 14.354], [1.956, 2.825, 14.337], [1.974, 4.213, 12.419], [0.029, 5.607, 8.604], [0.01, 7.001, 10.515], [1.979, 8.379, 10.512], [1.976, 9.801, 8.604], [0.004, 5.584, 12.418], [0.011, 7.0, 14.33], [1.983, 8.385, 14.333], [2.0, 9.779, 12.418], [3.932, 11.181, 8.624], [3.945, 1.411, 10.514], [5.932, 2.77, 10.531], [5.936, 4.22, 8.604], [3.927, 11.174, 12.398], [3.945, 1.416, 14.33], [5.957, 2.792, 14.314], [5.94, 4.209, 12.419], [3.928, 5.6, 8.6], [3.948, 6.994, 10.511], [5.936, 8.333, 10.507], [5.939, 9.8, 8.604], [3.953, 5.579, 12.422], [3.947, 6.995, 14.334], [5.932, 8.338, 14.338], [5.912, 9.777, 12.419], [0.025, 11.179, 16.302], [0.001, 1.368, 18.217], [1.948, 2.785, 18.258], [1.948, 4.229, 16.276], [7.884, 11.172, 20.176], [0.006, 1.361, 22.197], [1.974, 2.807, 22.155], [1.974, 4.193, 20.202], [7.907, 5.62, 16.277], [0.003, 7.032, 18.213], [1.975, 8.419, 18.205], [1.975, 9.822, 16.304], [0.027, 5.595, 20.202], [7.889, 7.008, 22.2], [1.969, 8.425, 22.212], [1.969, 9.773, 20.178], [3.932, 11.158, 16.279], [3.956, 1.373, 18.214], [5.966, 2.76, 18.224], [5.967, 4.222, 16.282], [3.987, 11.149, 20.204], [3.951, 1.367, 22.203], [5.94, 2.782, 22.19], [5.94, 4.186, 20.199], [3.966, 5.613, 16.28], [3.954, 7.054, 18.239], [5.94, 8.413, 18.257], [5.939, 9.801, 16.278], [3.93, 5.59, 20.197], [3.98, 7.032, 22.172], [5.944, 8.418, 22.157], [5.945, 9.752, 20.203], [0.025, 11.179, 24.171], [0.001, 1.368, 26.086], [1.948, 2.785, 26.127], [1.948, 4.229, 24.145], [7.884, 11.172, 28.044], [0.006, 1.361, 30.065], [1.974, 2.807, 30.023], [1.974, 4.193, 28.07], [7.907, 5.62, 24.146], [0.003, 7.032, 26.082], [1.975, 8.419, 26.073], [1.975, 9.822, 24.172], [0.027, 5.595, 28.071], [7.889, 7.008, 30.068], [1.969, 8.425, 30.081], [1.969, 9.773, 28.046], [3.932, 11.158, 24.147], [3.956, 1.373, 26.082], [5.966, 2.76, 26.092], [5.967, 4.222, 24.15], [3.987, 11.149, 28.072], [3.951, 1.367, 30.071], [5.94, 2.782, 30.059], [5.94, 4.186, 28.067], [3.966, 5.613, 24.148], [3.954, 7.054, 26.108], [5.94, 8.413, 26.125], [5.939, 9.801, 24.146], [3.93, 5.59, 28.065], [3.98, 7.032, 30.04], [5.944, 8.418, 30.025], [5.945, 9.752, 28.071]]}, "superlattice_after_relaxing": {"cell_A": [[7.914, 0.0, 0.0], [0.0, 11.192, 0.0], [0.0, 0.0, 31.026]], "symbols": ["Si", "Si", "Si", "Si", "Ge", "Si", "Si", "Si", "Si", "Si", "Si", "Si", "Si", "Si", "Si", "Si", "Si", "Si", "Si", "Ge", "Si", "Ge", "Si", "Si", "Si", "Si", "Si", "Ge", "Si", "Si", "Si", "Ge", "Si", "Si", "Si", "Si", "Ge", "Si", "Si", "Si", "Si", "Si", "Si", "Si", "Si", "Si", "Si", "Si", "Si", "Si", "Si", "Ge", "Si", "Ge", "Si", "Si", "Si", "Si", "Si", "Ge", "Si", "Si", "Si", "Ge", "Si", "Si", "Ge", "Ge", "Ge", "Ge", "Ge", "Si", "Si", "Ge", "Si", "Si", "Ge", "Ge", "Ge", "Ge", "Si", "Ge", "Ge", "Ge", "Ge", "Ge", "Ge", "Ge", "Ge", "Ge", "Si", "Ge", "Ge", "Ge", "Si", "Si", "Si", "Si", "Ge", "Ge", "Ge", "Ge", "Ge", "Si", "Si", "Ge", "Si", "Si", "Ge", "Ge", "Ge", "Ge", "Si", "Ge", "Ge", "Ge", "Ge", "Ge", "Ge", "Ge", "Ge", "Ge", "Si", "Ge", "Ge", "Ge", "Si", "Si"], "positions_A": [[0.024, -0.008, 0.993], [0.009, 1.441, 2.859], [1.981, 2.805, 2.874], [1.982, 4.234, 0.983], [0.032, 0.004, 4.787], [0.01, 1.437, 6.721], [1.955, 2.826, 6.7], [1.973, 4.216, 4.784], [0.022, 5.592, 1.003], [0.01, 7.004, 2.891], [1.981, 8.375, 2.89], [1.979, 9.823, 1.011], [0.003, 5.586, 4.791], [0.01, 7.003, 6.697], [1.983, 8.385, 6.704], [2.001, 9.779, 4.791], [3.933, 11.184, 1.001], [3.946, 1.418, 2.885], [5.931, 2.767, 2.919], [5.932, 4.228, 1.016], [3.925, 11.175, 4.763], [3.945, 1.417, 6.696], [5.958, 2.793, 6.684], [5.94, 4.211, 4.796], [3.935, 5.596, 0.999], [3.947, 6.996, 2.893], [5.933, 8.328, 2.855], [5.934, 9.8, 0.948], [3.954, 5.577, 4.796], [3.947, 6.997, 6.7], [5.932, 8.34, 6.698], [5.911, 9.777, 4.77], [0.027, 0.013, 8.613], [0.011, 1.44, 10.501], [1.981, 2.808, 10.511], [1.977, 4.223, 8.608], [0.03, 0.001, 12.428], [0.008, 1.425, 14.364], [1.95, 2.799, 14.319], [1.975, 4.214, 12.422], [0.029, 5.609, 8.613], [0.011, 7.0, 10.523], [1.98, 8.378, 10.522], [1.976, 9.801, 8.617], [0.003, 5.582, 12.422], [0.007, 7.012, 14.319], [1.979, 8.388, 14.335], [2.0, 9.783, 12.424], [3.931, 11.181, 8.633], [3.945, 1.416, 10.52], [5.932, 2.773, 10.537], [5.936, 4.223, 8.614], [3.927, 11.177, 12.402], [3.947, 1.412, 14.337], [5.962, 2.784, 14.309], [5.939, 4.208, 12.422], [3.928, 5.601, 8.605], [3.947, 6.992, 10.513], [5.935, 8.33, 10.519], [5.939, 9.8, 8.613], [3.954, 5.579, 12.421], [3.951, 7.024, 14.303], [5.936, 8.35, 14.356], [5.911, 9.782, 12.43], [0.029, 11.199, 16.266], [0.003, 1.36, 18.203], [1.946, 2.783, 18.248], [1.943, 4.215, 16.254], [7.882, 11.171, 20.165], [0.007, 1.36, 22.186], [1.974, 2.808, 22.147], [1.974, 4.191, 20.191], [7.915, 5.636, 16.233], [0.003, 7.03, 18.19], [1.972, 8.423, 18.178], [1.971, 9.799, 16.251], [0.028, 5.594, 20.184], [7.89, 7.005, 22.187], [1.969, 8.425, 22.197], [1.97, 9.771, 20.158], [3.929, 11.154, 16.257], [3.955, 1.367, 18.196], [5.969, 2.763, 18.189], [5.972, 4.216, 16.226], [3.989, 11.149, 20.193], [3.951, 1.366, 22.193], [5.94, 2.783, 22.175], [5.94, 4.183, 20.174], [3.957, 5.616, 16.237], [3.954, 7.052, 18.211], [5.942, 8.416, 18.261], [5.944, 9.801, 16.288], [3.929, 5.591, 20.178], [3.98, 7.028, 22.162], [5.944, 8.416, 22.154], [5.944, 9.747, 20.204], [0.026, 11.178, 24.16], [0.001, 1.362, 26.077], [1.946, 2.781, 26.126], [1.947, 4.226, 24.142], [7.884, 11.173, 28.04], [0.01, 1.373, 30.056], [1.978, 2.836, 30.045], [1.973, 4.192, 28.069], [7.907, 5.62, 24.138], [0.003, 7.033, 26.074], [1.974, 8.421, 26.062], [1.975, 9.821, 24.16], [0.029, 5.599, 28.068], [7.893, 6.997, 30.08], [1.975, 8.421, 30.079], [1.97, 9.767, 28.04], [3.931, 11.157, 24.139], [3.956, 1.37, 26.076], [5.968, 2.758, 26.087], [5.968, 4.22, 24.141], [3.986, 11.147, 28.068], [3.947, 1.372, 30.065], [5.936, 2.793, 30.064], [5.941, 4.187, 28.064], [3.965, 5.613, 24.145], [3.954, 7.056, 26.108], [5.94, 8.415, 26.113], [5.939, 9.801, 24.137], [3.928, 5.59, 28.07], [3.977, 6.999, 30.076], [5.938, 8.404, 30.008], [5.943, 9.743, 28.06]]}, "run_times": ["r²SCAN+rVV10 relaxation of a strained layer in VASP, 2 runs (32 atoms): 721 to 2,187 s each on 16 vCPUs (AMD EPYC).", "r²SCAN and HSE06 levels of a strained layer in VASP, 2 runs (32 atoms): 674 to 2,620 s each on 16 vCPUs (AMD EPYC).", "r²SCAN levels of a strained layer, without and with spin–orbit coupling, in VASP, 2 runs (32 atoms): 315 to 533 s each on 16 vCPUs (AMD EPYC).", "r²SCAN relaxation of the superlattice in VASP (128 atoms): 1,089 s on 60 vCPUs (AMD EPYC)."]}